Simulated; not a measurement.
{"formula": "Sc2GaBi", "space_group": "Cmcm", "property": "plasma frequency and Fermi velocity", "method": {"name": "r²SCAN", "program": "The DFT code and BoltzTraP2 26.3.1", "known_error": "In our tests on 28 metals, its plasma frequencies missed the measured ones by 13% in the median and were mostly too high, most of all in the magnets Fe and FeSn, at 1.7 and 2.6 times the measured."}, "notes": ["BoltzTraP2 interpolated the bands from 3383 irreducible k-points. The sums over the Fermi surface are at 300 K, without spin–orbit coupling. The plasma frequency is Drude's, unscreened. All electrons are taken to have one mean free path λ, which isn't calculated. Correlations that make electrons heavier are left out."], "structure": {"cell": {"a": 4.213, "b": 22.079, "c": 4.059}, "sites": [["Sc", "4c", 0, 0.0569, 0.25], ["Sc", "4c", 0, 0.3286, 0.25], ["Ga", "4c", 0, 0.4626, 0.25], ["Bi", "4c", 0, 0.1893, 0.25]], "relaxed_in": "r²SCAN", "starting_structure": "a calculated one from the Alexandria database"}, "values": {"plasma_frequency_eV": 2.3, "rms_fermi_velocity_1e5_m_per_s": 3.34, "resistivity_times_mean_free_path_1e-16_ohm_m2": 33.9, "lowest_plasma_frequency_eV": 1.55, "highest_plasma_frequency_eV": 2.64, "resistivity_times_mean_free_path_along_best_axis_1e-16_ohm_m2": 26.8, "resistivity_times_mean_free_path_along_worst_axis_1e-16_ohm_m2": 66.4}, "ground_state": {"method": "r²SCAN", "program": "dft", "energy_above_hull_meV_per_atom": 56, "magnetic_order": "none"}, "notes_on_the_results": {"notes": ["The plasma frequency is 2.64 eV along a, 2.55 along c and 1.55 along b, with a root mean square of 2.30. On their own k-mesh, these sums have 0.43 states per eV and atom at the Fermi level.", "The resistivity times λ is 26.8 × 10⁻¹⁶ Ω m² along a, 27.8 along c and 66.4 along b, with a harmonic mean of 33.9."]}, "run_times": {"this_property": ["r²SCAN single point with band energies (8 atoms, 240 k-points, bands at 96 k-points): 21 s on 4 vCPUs (AMD EPYC).", "r²SCAN single point with band energies, 9 runs (8 atoms, 240 k-points): from 11 s (bands at 194 k-points) to 37 s (bands at 1,692 k-points) on 16 vCPUs (AMD EPYC), summing to 3.1 min.", "BoltzTraP2, band interpolation and Boltzmann transport, 4 runs (8 atoms, 7 bands): from 4 s (96 irreducible k-points) to 13 s (1,267 irreducible k-points) on 4 vCPUs (AMD EPYC), summing to 26 s.", "BoltzTraP2, band interpolation and Boltzmann transport (8 atoms, 7 bands, 3,383 irreducible k-points): 40 s on 32 vCPUs (AMD EPYC).", "Together these used 74 vCPU-minutes."]}}